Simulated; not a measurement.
{"formula": "Pr5Si2O8(SeO3)3F", "space_group": "P-1", "property": "point defect", "of": {"defect": "interstitial F"}, "method": {"name": "HSE06 supercell at one k-point, with the atoms held where r²SCAN left them after a search in PBEsol, and corrected for its size", "program": "VASP 6.6.1, with our DFT code for the band gap and the permittivities, and pydefect 0.10.1 for the correction"}, "notes": ["Charges from +1 to −1 were calculated, in a supercell of 112 atoms whose images lie 9.9 Å apart. There, at one mean-value k-point, away from Γ, VASP relaxed nine defect structures with PBEsol, and then, with r²SCAN, the best at each charge that the defect held. A relaxation stops, often at its first step in the second functional, once it is predicted to gain under 4 meV more in the first or 8 meV in the second, and that gain is counted. One that runs out of steps may have up to 50 meV left. The size correction (after Kumagai and Oba) uses a static permittivity of 10.9 to 17.3 by axis.", "A real Pr ion may take a hole itself, and turn tetravalent, so a state or level that has holes on other atoms may not be real.", "Only its likeliest places were calculated, so a lower one may have been missed. Only the nearest neighbours are listed, so longer bonds may be left out.", "The remaining notes are on the crystal's structure and ground state.", "Pr is calculated as trivalent, with its 4f electrons held in the core, so their moment and levels are left out. Its PAW file is pslibrary's, regenerated with an added f projector that was set by agreement with VASP.", "Pr's filled 4f level can really lie above the anions' bands, and narrow the gap greatly.", "The gap in r²SCAN is usually too narrow, unless a real 4f level lies inside it."], "caution": "Some of these results are doubtful; see the notes after them.", "values": {"host_band_gap_eV": 5.58, "stable_charges": [1, -1], "transition_levels": [{"charges": "+1/-1", "above_valence_band_eV": 1.68, "below_conduction_band_eV": 3.91}]}, "structure": {"cell": {"a": 7.059, "b": 9.865, "c": 12.927, "alpha": 70.55, "beta": 76.87, "gamma": 69.47}, "sites": [["Pr", "2i", 0.0951, 0.1365, 0.3961], ["Pr", "2i", 0.298, 0.9738, 0.7365], ["Pr", "2i", 0.2983, 0.4185, 0.6228], ["Pr", "2i", 0.3107, 0.9197, 0.1441], ["Pr", "2i", 0.3524, 0.4701, 0.2605], ["Si", "2i", 0.1183, 0.7229, 0.3832], ["Si", "2i", 0.4779, 0.7941, 0.5287], ["Se", "2i", 0.0836, 0.6273, 0.8386], ["Se", "2i", 0.0869, 0.226, 0.8924], ["Se", "2i", 0.464, 0.2932, 0.0264], ["O", "2i", 0.0214, 0.9053, 0.3448], ["O", "2i", 0.0227, 0.0852, 0.8733], ["O", "2i", 0.0296, 0.6277, 0.3326], ["O", "2i", 0.0896, 0.6615, 0.5178], ["O", "2i", 0.0944, 0.8019, 0.7617], ["O", "2i", 0.0961, 0.3772, 0.2289], ["O", "2i", 0.143, 0.1614, 0.0221], ["O", "2i", 0.2456, 0.905, 0.526], ["O", "2i", 0.293, 0.5151, 0.78], ["O", "2i", 0.3224, 0.1947, 0.8112], ["O", "2i", 0.3542, 0.6904, 0.3185], ["O", "2i", 0.3626, 0.6732, 0.0881], ["O", "2i", 0.3778, 0.1703, 0.587], ["O", "2i", 0.4284, 0.1968, 0.3692], ["O", "2i", 0.4388, 0.692, 0.8711], ["O", "2i", 0.4537, 0.8987, 0.9499], ["O", "2i", 0.4916, 0.3879, 0.4418], ["F", "2i", 0.3468, 0.0482, 0.2565]], "relaxed_in": "r²SCAN", "starting_structure": "a calculated one from the Materials Project"}, "ground_state": {"method": "r²SCAN", "program": "our DFT code", "energy_above_hull_meV_per_atom": 0, "magnetic_order_without_4f_moments": "none"}, "notes_on_the_results": {"notes": ["VASP then ran HSE06 on three of the defect's structures and on the perfect cell, with the atoms held. Those are the states that were stable in r²SCAN or might become so, and the hybrid hasn't tested any other charge. The valence-band top is the perfect cell's highest level, moved by r²SCAN's step from its k-point to the true top, and the gap of 5.6 eV is HSE06's by our DFT code. The 4f electrons of Pr are held in the core, so any band edge, level or trapping that they would bring is left out.", "As the Fermi level rises through the gap, the defect's charge goes from +1 to −1. (+1/−1) lies 1.68 eV above the valence-band top and 3.91 eV below the conduction-band bottom. It takes more than one electron at once (negative U), and there the charge 0 lies 0.43 eV higher.", "Counting from the valence-band top, the study from r²SCAN's energies, in the same gap, has (+1/−1) at 1.50 eV.", "At a charge of −1, it has 1 Pr at 2.36 Å, 3 Se at 2.52 to 2.82 Å and 3 O at 2.56 to 2.72 Å. At a charge of +1, it has 1 Se at 1.99 Å and 2 Pr at 2.46 to 2.75 Å, and 2 O atoms have moved 2.5 to 3.2 Å away from it.", "At a charge of 0, HSE06 leaves a force of 1.1 eV/Å, net of any in the perfect cell, on an atom of a localised state that misses being stable by 0.43 eV, so that state might gain up to some tenths of an eV by relaxing.", "HSE06 often makes so wide a gap too narrow, by a few tenths of an eV or, in the widest, by over 2 eV, so levels may lie further from one edge or both than is given, and one just inside the true gap may be missed."], "on_the_method": {"known_error": "This sort of defect wasn't checked systematically, but donors' levels deeper than 0.1 eV were 0.3 eV from measured ones on average, and anion vacancies' 0.5 eV."}}, "run_times": {"this_property": ["Our DFT code, r²SCAN single point (56 atoms, 18 k-points): 17 s on 16 vCPUs (AMD EPYC).", "Our DFT code, HSE06 single point with band energies (56 atoms, 8 k-points, bands at 5 k-points): 8.6 min on 32 vCPUs (AMD EPYC).", "Our DFT code, r²SCAN single point with band energies (56 atoms, 24 k-points, bands at 4 k-points): 16 s on 16 vCPUs (AMD EPYC).", "Our DFT code, r²SCAN DFPT Γ-point phonons, permittivity and Born charges with their ground state (56 atoms, 18 k-points, 32-point k-mesh for the field's response in a reduced basis): 3.9 h on 16 vCPUs (AMD EPYC).", "pydefect, finite-size charge corrections, 13 runs: 2 to 3 s each on 4 vCPUs (AMD EPYC), summing to 32 s.", "Its runs, timed or not, include those on the perfect crystal, and the semilocal search for the defect's structures."]}}